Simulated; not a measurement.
{"formula": "VMnAs", "space_group": "P4/nmm", "property": "core-level shift in X-ray photoemission", "of": {"line": "V 2p", "reference": "vanadium, in space group 229"}, "method": {"name": "r²SCAN without spin–orbit coupling, with a core electron lifted to the Fermi level on one atom in a supercell of 48 atoms, and the valence electrons relaxed (ΔSCF). Our own script subtracts the reference crystal's result", "program": "VASP 6.6.1", "known_error": "Our only tests on magnets were ten lines of Fe, Co, Ni, NiO, Co₃Sn₂S₂, CuBi₂O₄ and VN (to which r²SCAN gives moments), of which divalent Cu's lay 1.5 eV below the measured one, and the others from 0.7 below to 0.4 above, while in ionic oxides without moments most lines were about 1 eV too high."}, "notes": ["A positive shift is a higher binding energy than the reference's. The initial-state part is from the level's depth in the ground state, and the screening part is positive where the hole is screened less well than in the reference. Satellites, vibrations and surfaces are left out.", "The level's depth is from the crystal's own cell, and the screening part from two runs of the supercell with the same settings, with the hole and without. There the hole's atom is a species of its own, and the others may have softer PAW files.", "The reference was calculated at its measured structure.", "The remaining notes are on the crystal's structure and ground state.", "r²SCAN can give a metal moments that are too large, or that the real one lacks, and can choose the wrong order.", "r²SCAN's large moments on Mn made several metals' volumes over 5% too large in our tests."], "caution": "The crystal's structure or ground state is in some doubt; see the notes after the results.", "structure": {"origin_choice": 2, "cell": {"a": 3.723, "c": 6.461}, "sites": [["V", "2a", 0.75, 0.25, 0], ["Mn", "2c", 0.25, 0.25, 0.3411], ["As", "2c", 0.25, 0.25, 0.7308]], "relaxed_in": "r²SCAN", "starting_structure": "a measured one from the Crystallography Open Database"}, "values": {"binding_energy_from_the_fermi_level_eV": 512.68, "binding_energy_shift_eV": 0.58, "initial_state_part_eV": 0.62, "screening_part_eV": -0.03, "counted_from": "the Fermi level", "reference_counted_from": "the Fermi level"}, "ground_state": {"method": "r²SCAN", "program": "our DFT code", "energy_above_hull_meV_per_atom": 0, "magnetic_order": "antiferromagnetic"}, "notes_on_the_results": {"notes": ["The spins were started in the crystal's antiferromagnetic order. The reference, vanadium, is calculated with no moments allowed, so any shift includes what the moments themselves do.", "The remaining notes are on the crystal's structure and ground state.", "Learned potentials relaxed some other structures of this formula and put them higher, and DFT didn't calculate them, so one may still be lower."]}, "run_times": {"this_property": ["VASP, r²SCAN ground state with its core levels, 2 runs: 14 s (1 atom, 25×25×25 k-mesh) and 2.3 min (6 atoms, 968 k-points, spin-polarised) on 16 vCPUs (AMD EPYC).", "VASP, r²SCAN ΔSCF core-level binding energy from a ground state and a core-hole run, 2 runs: 2.9 min (27 atoms, 4×4×4 k-mesh) and 31 min (48 atoms, 45 k-points, spin-polarised) on 16 vCPUs (AMD EPYC).", "Together these used 9.6 vCPU-hours.", "Its runs, timed or not, include those on its reference."]}}